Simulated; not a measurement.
{"formula": "Hf2FeAg", "space_group": "P4/mmm", "property": "optical response and colour of a metal", "method": {"name": "r²SCAN", "program": "dft", "known_error": "In our tests on 21 metals, its reflectance near 633 nm missed the measured one by 4 percentage points in the median, but by 19 to 28 in copper, TiN and AuAl₂, and in an earlier test by 38 in VN."}, "notes": ["The spectrum is that of independent particles, without local fields or spin–orbit coupling. The free electrons' damping isn't calculated, but taken as 0.1 eV. The transitions between bands are smeared by 0.1 eV, and their lifetimes, which would smooth peaks and dips, are left out.", "A reflectance is a flat surface's at normal incidence, and the colour is that of its mirror reflection in daylight. They and ε are means over polarisations. The film is free-standing and has that mean ε, and the sunlight is AM1.5G. The sphere is far smaller than the wavelength, and a value for a range is a mean over photon energy.", "r²SCAN puts the filled d bands of Ag too high, so any transitions from them begin too low, in a true metal by some tenths of an eV. These are the figures of the magnetic order that is given, and can change much with that order. The plasma energy and colour can be far off if the moments are false.", "The lowest plasmon is taken as the first energy at which ε₁ rises through zero with an ε₂ under 2, or under 5 if that zero is sharp. The strongest peak of energy loss can lie far higher. Over 8 eV ε₁ often grazes zero, so the plasmon can be many eV wide, and another zero could have counted. Its energy hasn't been tested against measurement.", "The remaining notes are on the crystal's structure and ground state.", "r²SCAN puts the magnetic metals Cr, Fe and Co too low in energy beside many of their compounds, so one that has been made can seem unstable, most of all where that element is among its competing phases.", "r²SCAN can give a metal moments that are too large, or that the real one lacks, and can choose the wrong order."], "structure": {"cell": {"a": 3.193, "c": 6.977}, "sites": [["Hf", "2g", 0, 0, 0.2196], ["Fe", "1c", 0.5, 0.5, 0], ["Ag", "1d", 0.5, 0.5, 0.5]], "relaxed_in": "r²SCAN", "starting_structure": "a calculated one from the Alexandria database"}, "values": {"unscreened_plasma_energy_of_free_electrons_eV": 4.24, "least_unscreened_plasma_energy_over_polarisations_eV": 3.09, "polarisation_of_plasmon_and_onset": "across c", "lowest_plasmon_eV": 13.45, "interband_onset_eV": null, "reflectance_percent": {"450 nm": 48, "550 nm": 46, "633 nm": 48, "650 nm": 48}, "permittivity_at_633_nm": {"ε1": 0.93, "ε2": 15}, "interband_ε2": {"0.5 eV": 65, "0.75 eV": 48, "1 eV": 28, "1.25 eV": 20, "1.5 eV": 17, "2 eV": 14, "3 eV": 12, "5 eV": 9.3}, "colour_CIELAB": {"L*": 74, "a*": 2, "b*": -1, "C*": 2}, "sunlight_absorbed_by_an_opaque_piece_percent": 44, "daylight_through_a_10_nm_film_percent": 30, "width_of_hyperbolic_range_eV": 0.0, "absorption_of_a_small_sphere_in_water_um2_per_um3": {"400 to 700 nm": 17, "700 to 1350 nm": 7.0}, "mean_interband_ε2_from_800_to_2500_nm": 33}, "ground_state": {"method": "r²SCAN", "program": "dft", "energy_above_hull_meV_per_atom": 100, "magnetic_order": "antiferromagnetic"}, "notes_on_the_results": {"notes": ["The free electrons' plasma energy is 4.24 eV (4.7 across c and 3.1 along c). The plasmon is given for light polarised across c, where the crystal conducts best. That polarisation's ε₁ first rises through zero at 2.00 eV, but with an ε₂ of 15 that is too damped to count as a plasmon. The lowest zero that is sharp, or has little loss, is the plasmon at 13.45 eV.", "For light polarised across c, the ε₂ of the transitions between bands is already over 1 at 0.3 eV, the lowest energy that is looked at, so no onset is given. A clear window, in which it stays under 1 just above the plasmon, is looked for only where the plasmon lies under 5 eV.", "At 633 nm, by axis, ε is −0.30 + 15i across c and 3.4 + 14i along c. Depending on the polarisation, it reflects 49% across c and 44% along c, a contrast of 6 points by the unrounded values.", "The absorption of a small sphere of it in water has no strong, clear peak between 0.5 and 5 eV, but rises to 56 μm² per μm³ by 5 eV. The sphere's plasmon needs ε₁ near −3.5 and a small ε₂.", "From 4.00 eV to 4.73 eV, ε₁ is negative for one polarisation and positive for another, and that is the widest of several such stretches. But to count as hyperbolic it has to be larger in size than ε₂ in both, and no such range is 0.05 eV wide. Within that stretch it comes nearest at 4.44 eV, where ε is 1.0 + 10i across c and −1.8 + 10i along c."]}, "run_times": {"this_property": ["r²SCAN single point with independent-particle optics (8 atoms, 1,800 k-points, 900-point k-mesh for the optics, 162 bands, k·p interpolation between the k-points, spin-polarised): 3.5 min on 16 vCPUs (Intel Xeon)."]}}